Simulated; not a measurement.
{"formula": "BaYSi4N7", "space_group": "P6_3mc", "property": "band gap under pressure", "method": {"name": "r²SCAN, from cells of slightly less and more volume with the shape and atoms relaxed, at 0 K", "program": "dft", "known_error": "In our tests of r²SCAN on nine mostly stiff crystals without moments, the gap's dE/d ln V was on average 1.0 eV from the measured one and its dE/dP 7 meV per GPa, though a soft crystal's error per GPa can be many times that."}, "notes": ["The remaining notes are on the crystal's structure and ground state.", "The gap in r²SCAN is typically 20 to 30% too narrow, by our tests."], "caution": "Some of these results are doubtful; see the notes after them.", "structure": {"cell": {"a": 6.058, "c": 9.87}, "sites": [["Ba", "2b", "1/3", "2/3", 0], ["Y", "2b", "1/3", "2/3", 0.3733], ["Si", "2a", 0, 0, 0.4516], ["Si", "6c", 0.1742, 0.8258, 0.6832], ["N", "2a", 0, 0, 0.2605], ["N", "6c", 0.1524, 0.8476, 0.5113], ["N", "6c", 0.4874, 0.5126, 0.7355]], "relaxed_in": "r²SCAN", "starting_structure": "a calculated one from the Materials Project"}, "values": {"gap_slope_with_pressure_meV_per_GPa": null, "gap_slope_with_log_volume_eV": null, "least_direct_gap_slope_with_log_volume_eV": null, "hydrostatic_bulk_modulus_GPa": 182}, "ground_state": {"method": "r²SCAN", "program": "dft", "energy_above_hull_meV_per_atom": 0, "band_gap_eV": 3.45, "magnetic_order": "none"}, "notes_on_the_results": {"notes": ["With 2% less and more volume (steps of 0.02 in ln V), and the shape and atoms relaxed, the pressure changes by +3.81 and −3.49 GPa, which is a bulk modulus of 182 GPa. Each 1% of volume changes a by 0.34% and c by 0.32%.", "The r²SCAN gap changes by +129 meV when squeezed and by −142 meV when stretched. Those make no single slope. The squeezed side alone gives a dE/d ln V of −6.44 eV and the stretched side −7.12, and neither counts as a result.", "The least direct gap changes by +124 meV when squeezed and by −138 meV when stretched. Those make no single slope. The squeezed side alone gives a dE/d ln V of −6.21 eV and the stretched side −6.88, and neither counts as a result."]}, "run_times": {"this_property": ["r²SCAN relaxation in a fixed cell, 5 runs (26 atoms, 144 k-points): from 16 s (2 steps) to 22 s (5 steps) on 16 vCPUs (AMD EPYC), summing to 95 s.", "r²SCAN single point with band energies, 3 runs (26 atoms, 48 k-points, bands at 34 k-points): 12 to 14 s each on 16 vCPUs (AMD EPYC), summing to 39 s.", "Together these used 36 vCPU-minutes."]}}